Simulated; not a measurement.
{"property": "core-level binding energies and their shifts (XPS)", "surface": "bare Ge(100), with buckled dimers (p(2×2))", "species": "AlMe2(OiPr) (isopropoxodimethylaluminium), adsorbed whole. Its O is bonded to 1 Ge of the surface; its Al is bonded to 1 Ge of the surface.", "structure_from": "r²SCAN+rVV10 in our DFT code relaxed it, after a search with a learned potential. It's the lowest structure found in which the adsorbate stays whole, and its reactions, which may lead lower, weren't searched for. In that functional it lies at -2.06 eV from the clean slab and the free adsorbate.", "series": ["Core levels after adsorption of compounds of Al on bare Ge(100), with buckled dimers (p(2×2)), changing the ligands", "Core levels after adsorption of AlMe2(OiPr) on the bare (100) faces of group IV, changing the crystal", "Core levels after adsorption of AlMe2(OiPr) on Ge(100), changing how the surface is ended"], "slab": "The slab was cut from the bulk crystal, with 7 atomic layers and an H-capped back. The lowest 2 layers and their H are held. Here its cell has 56 Ge, 29 H, Al, 5 C and O in all, on 1.28 nm², which makes 0.78 of the added species per nm². The p(2×2) buckling stands in for the real face's closely related c(4×2).", "definition": "A binding energy is the energy that takes one electron out of that atom's core shell, with the other electrons relaxed and the nuclei held, as in the main line of an X-ray photoelectron spectrum (XPS). It counts from the clean face's vacuum level, with the substrate's own lines held where they are on the clean face, as spectra are aligned in practice. A measured spectrum counts from the sample's Fermi level, and so lies several eV lower, so it's the distances between the lines here, the substrate's included, that compare with one. A shift is this line less the other, so that a positive one is a higher binding energy. Its initial-state part is the change in the depth of the shell's Kohn–Sham level without a hole, and its final-state part is the rest, which is negative where the hole is better screened. Satellites, multiplets and vibrations are left out.", "method": "Plane-wave PAW DFT in VASP 6.6.1, in r²SCAN, HSE06 and PBEsol, all on that one structure, with a cutoff of 450 eV, real-space projectors, Gaussian smearing of 0.05 eV, a shifted 2×2 mesh, and the Coulomb kernel cut off across the vacuum. The PAW files are Ge_d, H, Al_GW, C and O. Each energy is the difference of two self-consistent total energies, with and without the hole (ΔSCF). The hole is spherical and has no spin, and the rest of the core is frozen. The runs have no spin. The electron leaves the slab. Our own classical correction turns the thin slab, with a hole in every cell, into a thick solid with one hole. It treats the hole as a charge in a layered dielectric (after Komsa and Pasquarello, Phys. Rev. Lett. 110, 095505, 2013), whose permittivity is the slab's own answer to a field in r²SCAN. With a hole the bands' fillings are held, with few or no empty bands, so VASP's warnings of too few bands and of their order are expected. The energy is minimised until a step gains under 3 meV, or for at most 16 steps (twice, if those still gain over 30), in PBEsol from the ground state's orbitals, and then in each other functional from the last one's. That aims at the state which grows out of the ground state, though where the hole pulls an empty level down, electrons can drift into it. Ge's 3d shell is in the valence, so a hole in its 3p shell stands in for one in 3d. HSE06 took one point of that mesh, plus r²SCAN's change from there to the whole mesh. Charges are Bader's, from critic2, and count the hole's own. They're only a rough guide to a shift, since a hole makes its atom's basin swell, and the border between two atoms of one element moves easily. So a species' gain of Bader electrons overstates what the hole draws from the slab, most of all where its atom is bonded to the surface. A bond here is a distance within about 0.4 Å of the sum of two covalent radii.", "scale": "The calculation gives only differences, so each functional is made to match one measured line of each element, which no shift depends on: Al 2p3/2 at 72.7 eV from the Fermi level in aluminium (as given by Preobrajenski et al., 2021), with HSE06 made to match r²SCAN on AlCl3 gas instead; O 1s at 539.9 eV in H2O gas (as given by Ozaki et al., 2016); C 1s at 290.84 eV in CH4 gas (as given by Wang and Chong, 2025); Ge 3d5/2 at 36.85 eV in GeH4 gas (our estimate from the unresolved doublet's 36.9 eV in Perry and Jolly, 1973, on a later calibration). ", "known_errors": "Our lab check was on bare and ended faces of Si, Ge, diamond and SiC, small organic molecules on Si and Ge, and bare III–V faces. r²SCAN missed 31 measured shifts between two lines of one element in one sample by 0.12 eV on average, or 25% of their mean size (HSE06 by 0.12 eV and PBEsol by 0.14 eV), and by 0.6 at most, and had the right sign in 24 of the 25 of 0.2 eV or more. It missed 6 distances between lines of unlike elements by 0.17 eV on average, or 0.06% (HSE06 by 0.16 eV and PBEsol by 0.24 eV), and by 0.3 at most. In a change of those from one species or surface to another it missed by 0.23 eV, or 25% of the changes' mean size. That met our own marks. It had no case like this one, with such a species on this sort of substrate, so these values' errors may be larger. The scale of Al is set in a metallic crystal, and carries over to other materials less well. On such scales r²SCAN's binding energies of gases were off from measurements by -0.1 to +0.1 eV for Sn, -1.2 to -0.3 eV for Ti, -1.1 to -0.3 eV for Cr, +0.3 to +0.4 eV for Fe and +0.2 to +0.9 eV for Co (at most 0.3%), and no other element was tested. A distance between such a line and another element's has that error too, and shifts between like compounds should be surer. On the molecules by which we chose the PAW files, r²SCAN's shifts differed on average from those of all-electron PySCF, whose whole core relaxes, by 0.15 eV for Al (6%; 6 molecules; 0.09 eV in the final-state part alone), 0.03 eV for O (2%; 8 molecules; 0.05 eV in the final-state part alone), 0.05 eV for C (1%; 10 molecules; 0.03 eV in the final-state part alone) and 0.04 eV for Ge (1%; 5 molecules; 0.10 eV in the final-state part alone). In tests on a few insulators and semiconductors, a line moved by 0.03 eV on average and 0.16 at most with the holes twice as far apart, at the same coverage (21 holes, in PBEsol); by 0.03 eV on average and 0.10 at most with a thicker slab (9 holes, in PBEsol); by 0.01 eV on average and 0.08 at most with a finer k-mesh (15 holes, in PBEsol); by 0.03 eV on average and 0.13 at most with a cutoff of 600 eV and exact projectors (9 holes, in r²SCAN). No shift of a surface species from a free molecule was checked against measurements, and such a one also has the error of the face's vacuum level. The lines are for this coverage, and include the field of the species in the other cells. In three PBEsol tests outside metals, a quarter of the coverage moved a line by 0.14 to 0.37 eV, or 14 to 27% of the species' change to the vacuum level. A line also depends on its structure: bonds 0.02 Å shorter moved one molecule's Hf 4f by 0.22 eV.", "substrate": {"about": "Its own lines are of a hole on one atom near the clean slab's middle, which is only 4 Å under its outermost atoms, moved by their initial-state shifts to the mean of that element's atoms there.", "binding_energy_eV": {"Ge 3d5/2": {"r²SCAN": 33.8, "HSE06": 33.82, "PBEsol": 33.82}}, "standard_deviation_of_those_atoms'_levels_in_r²SCAN_eV": {"Ge": 0.07}, "electronic_permittivity_in_the_slab's_middle_in_r²SCAN": 16.8, "change_of_the_vacuum_level_from_the_clean_face's_in_r²SCAN_eV": -0.26}, "lines": [{"line": "Al 2p3/2", "atom": "Al1", "which_is": "Al in AlMe2(OiPr), bonded to O and 2 C, and to Ge of the surface", "atoms_like_it_with_itself": 1, "bond_lengths_ang": {"O": [1.87], "C": [1.96, 1.96], "surface Ge": [2.59]}, "height_over_the_clean_face's_outermost_heavy_atom_ang": 2.1, "binding_energy_eV": {"r²SCAN": 77.61, "HSE06": 77.5, "PBEsol": 77.5}, "shifts": [{"from": "free AlMe2(OiPr)'s Al bonded to O and 2 C", "eV": {"r²SCAN": -1.83, "HSE06": -1.93, "PBEsol": -1.87}, "initial-state_part_in_r²SCAN_eV": 0.42, "final-state_part_in_r²SCAN_eV": -2.25}], "in_r²SCAN": {"bader_charge_without_and_with_the_hole_e": [2.26, 2.02], "species'_gain_of_bader_electrons_with_the_hole": 0.69, "correction_for_the_hole's_images_already_included_eV": 2.69}}, {"line": "O 1s", "atom": "O2", "which_is": "O in AlMe2(OiPr), bonded to C and Al, and to Ge of the surface", "atoms_like_it_with_itself": 1, "bond_lengths_ang": {"C": [1.46], "Al": [1.87], "surface Ge": [1.93]}, "height_over_the_clean_face's_outermost_heavy_atom_ang": 1.2, "binding_energy_eV": {"r²SCAN": 536.69, "HSE06": 536.62, "PBEsol": 536.74}, "shifts": [{"from": "free AlMe2(OiPr)'s O bonded to C and Al", "eV": {"r²SCAN": -0.1, "HSE06": -0.13, "PBEsol": -0.18}, "initial-state_part_in_r²SCAN_eV": 2.15, "final-state_part_in_r²SCAN_eV": -2.25}], "in_r²SCAN": {"bader_charge_without_and_with_the_hole_e": [-1.33, -0.81], "species'_gain_of_bader_electrons_with_the_hole": 0.26, "correction_for_the_hole's_images_already_included_eV": 2.6}}, {"line": "C 1s", "atom": "C3", "which_is": "C in AlMe2(OiPr), bonded to H, O and 2 C", "atoms_like_it_with_itself": 1, "bond_lengths_ang": {"H": [1.1], "O": [1.46], "C": [1.51, 1.51]}, "height_over_the_clean_face's_outermost_heavy_atom_ang": 1.8, "binding_energy_eV": {"r²SCAN": 291.26, "HSE06": 291.29, "PBEsol": 291.2}, "shifts": [{"from": "free AlMe2(OiPr)'s C bonded to H, O and 2 C", "eV": {"r²SCAN": -0.64, "HSE06": -0.65, "PBEsol": -0.74}, "initial-state_part_in_r²SCAN_eV": 1.12, "final-state_part_in_r²SCAN_eV": -1.76}], "in_r²SCAN": {"bader_charge_without_and_with_the_hole_e": [0.45, -0.61], "species'_gain_of_bader_electrons_with_the_hole": 0.2, "correction_for_the_hole's_images_already_included_eV": 2.69}}, {"line": "C 1s", "atom": "C4", "which_is": "C in AlMe2(OiPr), bonded to 3 H and Al", "atoms_like_it_with_itself": 2, "bond_lengths_ang": {"H": [1.09, 1.09, 1.09], "Al": [1.96]}, "height_over_the_clean_face's_outermost_heavy_atom_ang": 2.9, "binding_energy_eV": {"r²SCAN": 287.98, "HSE06": 287.96, "PBEsol": 288.03}, "shifts": [{"from": "free AlMe2(OiPr)'s C bonded to 3 H and Al", "eV": {"r²SCAN": -1.6, "HSE06": -1.65, "PBEsol": -1.64}, "initial-state_part_in_r²SCAN_eV": 0.04, "final-state_part_in_r²SCAN_eV": -1.64}], "in_r²SCAN": {"bader_charge_without_and_with_the_hole_e": [-0.69, -1.37], "species'_gain_of_bader_electrons_with_the_hole": 0.17, "correction_for_the_hole's_images_already_included_eV": 2.91}}, {"line": "C 1s", "atom": "C5", "which_is": "C in AlMe2(OiPr), bonded to 3 H and C", "atoms_like_it_with_itself": 2, "bond_lengths_ang": {"H": [1.09, 1.09, 1.09], "C": [1.51]}, "height_over_the_clean_face's_outermost_heavy_atom_ang": 2.0, "binding_energy_eV": {"r²SCAN": 289.46, "HSE06": 289.43, "PBEsol": 289.4}, "shifts": [{"from": "free AlMe2(OiPr)'s C bonded to 3 H and C", "eV": {"r²SCAN": -0.84, "HSE06": -0.87, "PBEsol": -0.92}, "initial-state_part_in_r²SCAN_eV": 0.79, "final-state_part_in_r²SCAN_eV": -1.63}], "in_r²SCAN": {"bader_charge_without_and_with_the_hole_e": [0.07, -1.09], "species'_gain_of_bader_electrons_with_the_hole": 0.13, "range_of_the_like_atoms'_initial-state_shifts_from_this_one_eV": [0.0, 0.13], "correction_for_the_hole's_images_already_included_eV": 2.75}}, {"line": "Ge 3d5/2", "atom": "Ge6", "which_is": "surface Ge bonded to 3 Ge, and to Al of the species", "atoms_like_it_with_itself": 1, "bond_lengths_ang": {"Ge": [2.46, 2.46, 2.53], "species Al": [2.59]}, "height_over_the_clean_face's_outermost_heavy_atom_ang": -0.2, "binding_energy_eV": {"r²SCAN": 33.37, "HSE06": 33.42, "PBEsol": 33.44}, "shifts": [{"from": "the substrate's own line", "eV": {"r²SCAN": -0.43, "HSE06": -0.41, "PBEsol": -0.39}, "initial-state_part_in_r²SCAN_eV": -0.48, "final-state_part_in_r²SCAN_eV": 0.05}], "in_r²SCAN": {"bader_charge_without_and_with_the_hole_e": [-0.34, -0.56], "correction_for_the_hole's_images_already_included_eV": 2.32}}, {"line": "Ge 3d5/2", "atom": "Ge7", "which_is": "surface Ge bonded to 3 Ge, and to O of the species", "atoms_like_it_with_itself": 1, "bond_lengths_ang": {"Ge": [2.46, 2.46, 2.53], "species O": [1.93]}, "height_over_the_clean_face's_outermost_heavy_atom_ang": -0.7, "binding_energy_eV": {"r²SCAN": 34.17, "HSE06": 34.22, "PBEsol": 34.15}, "shifts": [{"from": "the substrate's own line", "eV": {"r²SCAN": 0.37, "HSE06": 0.4, "PBEsol": 0.33}, "initial-state_part_in_r²SCAN_eV": 0.19, "final-state_part_in_r²SCAN_eV": 0.18}], "in_r²SCAN": {"bader_charge_without_and_with_the_hole_e": [0.4, 0.21], "correction_for_the_hole's_images_already_included_eV": 2.32}}], "agreement_of_the_functionals": {"shifts_whose_sign_they_agree_on": 7, "shifts_whose_sign_they_disagree_on": 0, "their_mean_span": "0.07 eV, or 9% of the shifts' mean size"}, "clean_face's_top_atoms'_binding_energies_in_r²SCAN_eV": ["Ge bonded to 3 Ge, 0.0 Å deep: 33.29", "Ge bonded to 4 Ge, 1.6 Å deep: 33.65", "Ge bonded to 3 Ge, 0.8 Å deep: 33.86"], "structure": {"about": "In Å, with z along the outward normal. The atoms with lines are numbered, and the rest of the species and the slab's nearest atoms follow.", "cell_ang": [[11.313, 0.0, 0.0], [0.0, 11.313, 0.0], [0.0, 0.0, 24.0]], "atoms": ["Al1 0.00 0.00 0.00", "O2 1.14 -1.22 -0.85", "C3 2.00 -2.26 -0.30", "C4 -1.55 -0.89 0.80", "C5 3.39 -1.70 -0.09", "Ge6 -0.69 0.84 -2.35", "Ge7 1.05 -0.94 -2.76", "C 1.08 1.34 0.94", "H 0.48 2.20 1.24", "H 1.91 1.71 0.33", "H 1.52 0.93 1.85", "H -2.39 -0.19 0.90", "H -1.34 -1.28 1.80", "H -1.91 -1.73 0.19", "C 1.38 -2.80 0.96", "H 1.98 -3.62 1.35", "H 0.37 -3.17 0.78", "H 1.33 -2.02 1.73", "H 2.03 -3.06 -1.06", "H 3.81 -1.34 -1.03", "H 3.37 -0.87 0.62", "H 4.05 -2.48 0.29", "Ge -2.46 -0.13 -3.75", "Ge 0.09 -2.97 -3.74", "Ge 3.10 0.05 -3.72", "Ge 0.28 2.61 -3.76", "Ge -1.57 -3.94 -2.10", "Ge 4.08 1.73 -2.10", "Ge -3.29 -2.26 -2.90", "Ge 1.70 1.28 -5.32", "Ge -1.16 -1.56 -5.32", "Ge -6.37 -4.81 -2.11"]}, "run_times": ["the ground state of a slab in VASP, in PBEsol and then r²SCAN, with its answer to a field (92 atoms): 1,377 s on 16 vCPUs (AMD EPYC).", "the ground state of a slab in VASP, in PBEsol and then r²SCAN and then HSE06 (92 atoms): 2,014 s on 16 vCPUs (Intel Xeon).", "a core hole of a slab in VASP, in PBEsol and then r²SCAN, 7 runs (92 atoms): 551 to 2,054 s each on 16 vCPUs (AMD EPYC, Intel Xeon).", "a core hole of a slab in VASP, in PBEsol and then r²SCAN and then HSE06, 7 runs (92 atoms): 1,334 to 2,346 s each on 16 vCPUs (AMD EPYC, Intel Xeon)."]}